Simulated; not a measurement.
{"material": "amorphous Ge₁₄S₆₇Se₁₉", "nominal_atomic_percent": {"Ge": 14.0, "S": 67.0, "Se": 19.0}, "how_its_cells_were_made": "A learned potential (a NEP) cooled 6 melts of about 100 atoms (starting temperature 1200 K) at 0.7 K/ps, under 0.3 GPa, and another, PET-MAD, annealed them. VASP, in r²SCAN+rVV10 without spin, then relaxed each glass's atoms and volume at 0 K. The melts were cooled under a load, which was chosen to bring six trial glasses near their measured densities. So fast a quench leaves more disorder than a real glass has, and the composition may really crystallise or unmix.", "cell": "Number 1 of 6. One cell's values scatter about the glass's.", "atoms_in_the_cell": {"Ge": 14, "S": 67, "Se": 19}, "structure": {"method": "A learned potential's quench, last relaxed in r²SCAN+rVV10 by our DFT code.", "cubic_cell_side_angstrom": 14.09, "positions_angstrom": {"Ge": [[4.24, 13.47, 4.01], [4.45, 5.91, 2.86], [2.06, 11.85, 1.86], [11.49, 0.48, 10.12], [13.33, 3.59, 5.0], [12.17, 13.44, 7.06], [13.13, 3.41, 1.56], [1.45, 5.39, 6.82], [6.62, 8.44, 2.56], [13.07, 9.52, 11.02], [0.27, 0.7, 1.18], [1.34, 8.27, 9.01], [9.89, 2.31, 12.37], [10.34, 8.5, 4.63]], "S": [[8.63, 9.65, 7.18], [2.27, 13.09, 13.01], [8.75, 8.72, 1.92], [6.74, 4.47, 8.47], [12.38, 4.34, 6.85], [1.07, 8.75, 1.77], [8.18, 12.19, 2.12], [7.64, 12.15, 9.86], [0.32, 10.24, 9.37], [2.96, 1.17, 4.47], [7.55, 0.25, 12.59], [5.67, 2.07, 0.85], [9.81, 2.98, 0.44], [6.17, 8.04, 4.73], [2.52, 7.65, 0.81], [12.48, 11.33, 12.2], [11.32, 8.25, 10.41], [4.99, 3.92, 3.81], [8.09, 4.54, 4.87], [10.15, 6.07, 13.34], [6.05, 6.57, 1.49], [2.87, 0.88, 6.5], [4.86, 3.63, 13.83], [5.25, 13.93, 8.68], [2.53, 5.79, 1.69], [2.32, 2.5, 9.87], [5.45, 10.24, 1.91], [1.16, 2.67, 1.85], [13.65, 14.0, 9.96], [0.56, 0.15, 13.12], [3.67, 1.79, 11.23], [11.75, 6.46, 0.45], [2.84, 4.48, 9.58], [3.86, 8.52, 11.35], [1.84, 11.23, 13.81], [12.26, 1.39, 1.12], [13.81, 0.57, 8.01], [13.68, 1.37, 4.85], [8.71, 10.0, 5.13], [0.32, 13.06, 2.55], [6.32, 10.76, 10.64], [2.01, 13.11, 6.58], [6.44, 13.69, 4.48], [10.75, 0.21, 12.18], [7.93, 6.93, 10.4], [11.34, 3.6, 11.24], [7.13, 2.67, 7.69], [1.25, 4.56, 4.76], [10.77, 7.42, 6.55], [11.21, 10.33, 13.45], [12.07, 11.35, 4.35], [8.84, 4.77, 0.24], [9.49, 7.14, 3.06], [8.82, 7.62, 7.24], [6.98, 3.69, 3.36], [7.39, 14.01, 2.68], [12.21, 9.42, 3.76], [4.18, 7.55, 4.38], [4.74, 11.9, 11.32], [11.08, 2.58, 9.46], [6.9, 11.23, 0.82], [10.48, 13.37, 8.53], [1.95, 10.02, 3.16], [0.32, 8.17, 12.19], [3.91, 13.11, 1.85], [0.51, 6.86, 10.6], [6.76, 12.68, 8.07]], "Se": [[3.62, 11.84, 5.64], [3.71, 12.52, 9.44], [9.94, 9.94, 10.21], [11.62, 0.6, 5.11], [4.62, 6.52, 11.88], [8.52, 4.89, 9.88], [12.8, 11.21, 6.5], [13.36, 5.07, 13.95], [6.87, 6.96, 12.34], [9.2, 10.33, 12.43], [7.74, 2.18, 11.41], [3.64, 4.82, 7.54], [2.97, 2.79, 13.15], [5.59, 0.39, 13.5], [0.0, 4.18, 8.26], [0.85, 7.69, 6.76], [3.69, 8.57, 9.15], [8.79, 2.94, 6.18], [11.89, 4.41, 3.32]]}}, "density": {"method": "The volume that VASP's r²SCAN+rVV10 gave after the learned potential's quench.", "known_error": "It was about 4% under the measured density in 32 chalcogenide glasses and films.", "g_per_cm3": 2.77}, "thermal_conductivity": {"method": "Calculated by the harmonic theory of Allen and Feldman, in r²SCAN+rVV10 without spin, by our plane-wave PAW DFT code. That relaxed the cell's atoms again at its volume, to 0.003 eV/Å, and found its force constants by perturbation theory, at 300 eV and Γ. They were interpolated to 4×4×4 wavevectors, with the long-ranged forces of the Born charges. A mode's diffusivity sums its couplings to the others by the heat flux, and we gave that sum's delta function a Gaussian's standard deviation of 0.57 meV, which is four spacings of the lower half of the modes. The modes have Bose–Einstein statistics, and the structure is frozen at every temperature. Anharmonicity, the long free paths of sound waves, any electrons' heat and a film's interfaces are left out.", "known_error": "It usually reads low, and it failed its check on changes. For about 35 chalcogenide glasses and films at room temperature, it gave a median of about 0.75 of the measured value, and 0.6 to 1.15 for eight in ten. Most bulk selenides read about 0.7, as did Ge₂Sb₂Te₅, the best-measured film, while one laboratory's films and two Te-rich glasses mostly read high. It followed the changes among bulk Ge–Ga–Se glasses, but among like tellurides it did worse than assuming none. Other temperatures are unchecked, and many such glasses soften or crystallise below 600 K.", "at_300_k_w_per_m_k": 0.125, "along_x_y_and_z_at_300_k_w_per_m_k": [0.12, 0.126, 0.129], "by_temperature_w_per_m_k": {"100 K": 0.112, "150 K": 0.118, "200 K": 0.122, "250 K": 0.124, "300 K": 0.125, "400 K": 0.126, "500 K": 0.126, "600 K": 0.127}}, "dielectric_response": {"method": "Perturbation theory in r²SCAN+rVV10 by our DFT code, on one shifted k-point, with the ions' part from the harmonic modes at Γ. One soft mode can dominate that part in a cell.", "known_error": "These weren't checked against measurements, and defect levels in a quenched cell's gap can inflate them. In 99 chalcogenide cells the electronic constant was a median 6% above that of a method in VASP, and the static one 9%.", "electronic_dielectric_constant": 4.79, "static_dielectric_constant": 5.6, "mean_born_charges_e": {"Ge": 2.3, "S": -0.42, "Se": -0.22}}, "run_times": ["r²SCAN+rVV10 relaxation, perturbation theory with a field and Allen–Feldman sums in our DFT code (100 atoms): 609 s on 16 vCPUs (AMD EPYC)."]}